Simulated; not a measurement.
{"formula": "Ti5Al11", "space_group": "P4mm", "property": "Bader charges", "method": {"name": "r²SCAN, with Bader's analysis of the density", "program": "our DFT code", "known_error": "In our tests on over 100 crystals, our DFT code's and VASP's mean charges of an element differed by 0.01 e in the median, and by about 0.3 e at most, in perchlorates, where our DFT code's match a calculation with all the electrons."}, "notes": ["Sites are numbered by element in the order of the structure's list, and are given only where an element's atoms differ by 0.05 e or more.", "A Bader charge is not an oxidation state: in a salt it's usually smaller, and in an alloy it also counts how the atoms share the space.", "Our own script averages the atoms' charges, and gives any maximum of the density on a bond between two like atoms of a non-metal or metalloid to those atoms.", "Electrons between the atoms, as in an electride, count as an atom's unless the density has a maximum there."], "values": {"mean_charges_e": {"Ti": 0.83, "Al": -0.38}, "charges_of_unlike_sites_e": {"Ti1": 0.88, "Ti2": 0.89, "Ti3": 0.73, "Ti4": 0.75, "Ti5": 0.9, "Al1": -0.29, "Al2": -0.4, "Al3": -0.23, "Al4": -0.36, "Al5": -0.46, "Al6": -0.53, "Al7": -0.27}, "mean_basin_volumes_Å3": {"Ti": 12.4, "Al": 17.1}}, "structure": {"cell": {"a": 3.906, "c": 16.433}, "sites": [["Ti", "1a", 0, 0, 0], ["Ti", "1a", 0, 0, 0.2397], ["Ti", "1a", 0, 0, 0.4833], ["Ti", "1b", 0.5, 0.5, 0.4965], ["Ti", "1b", 0.5, 0.5, 0.7376], ["Al", "1a", 0, 0, 0.7412], ["Al", "1b", 0.5, 0.5, 0.2422], ["Al", "1b", 0.5, 0.5, 0.9923], ["Al", "2c", 0.5, 0, 0.1181], ["Al", "2c", 0.5, 0, 0.3662], ["Al", "2c", 0.5, 0, 0.6148], ["Al", "2c", 0.5, 0, 0.8677]], "relaxed_in": "r²SCAN", "starting_structure": "a calculated one from the Materials Project"}, "ground_state": {"method": "r²SCAN", "program": "our DFT code", "energy_above_hull_meV_per_atom": 17, "magnetic_order": "none"}, "run_times": {"this_property": ["Our DFT code, r²SCAN single point with Bader charges (16 atoms, 324 k-points): 45 s on 4 vCPUs (AMD EPYC)."]}}